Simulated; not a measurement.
{"formula": "Rb2MoO2F4", "space_group": "Cmc2_1", "property": "Bader charges", "method": {"name": "r²SCAN, with Bader's analysis of the density", "program": "our DFT code", "known_error": "In our tests on over 100 crystals, our DFT code's and VASP's mean charges of an element differed by 0.01 e in the median, and by about 0.3 e at most, in perchlorates, where our DFT code's match a calculation with all the electrons."}, "notes": ["Sites are numbered by element in the order of the structure's list, and are given only where an element's atoms differ by 0.05 e or more.", "A Bader charge is not an oxidation state: in a salt it's usually smaller, and in an alloy it also counts how the atoms share the space.", "Our own script averages the atoms' charges, and gives any maximum of the density on a bond between two like atoms of a non-metal or metalloid to those atoms.", "The remaining notes are on the crystal's structure and ground state.", "In a wide-gap oxide of Ti, V, Nb, Ta, Mo or W, the gap in r²SCAN is typically 0 to 15% below the measured edge of absorption, by our tests."], "structure": {"cell": {"a": 5.978, "b": 14.144, "c": 7.096}, "sites": [["Rb", "4a", 0, 0.0472, 0], ["Rb", "4a", 0, 0.2743, 0.4922], ["Mo", "4a", 0, 0.3839, 0.9791], ["O", "8b", 0.2243, 0.3801, 0.8273], ["F", "4a", 0, 0.2478, 0.024], ["F", "4a", 0, 0.4832, 0.5207], ["F", "8b", 0.2218, 0.3809, 0.1999]], "relaxed_in": "r²SCAN", "starting_structure": "a calculated one from the Materials Project"}, "values": {"mean_charges_e": {"Rb": 0.92, "Mo": 2.95, "O": -0.92, "F": -0.74}, "charges_of_unlike_sites_e": {"F1": -0.72, "F2": -0.68, "F3": -0.77}, "mean_basin_volumes_Å3": {"Rb": 24.5, "Mo": 8.6, "O": 16.1, "F": 15.0}}, "ground_state": {"method": "r²SCAN", "program": "our DFT code", "energy_above_hull_meV_per_atom": 0, "magnetic_order": "none"}, "run_times": {"this_property": ["Our DFT code, r²SCAN single point with Bader charges (18 atoms, 160 k-points): 54 s on 4 vCPUs (Intel Xeon)."]}}